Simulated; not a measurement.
{"material": "amorphous Zn₀.₇Ti₀.₃O₁.₃ on 4H-SiC", "family": "amorphous insulators on GaN and silicon carbide", "design": {"channel": "4H-SiC", "host": "Zn", "guest": "Ti", "share": 0.3, "nitrogen": 0}, "what": "one periodic stack of amorphous Zn₀.₇Ti₀.₃O₁.₃ and 4H-SiC(0001), with two interfaces", "formula": "Ti15Zn35C120H24O77Si120", "method": "Quenched from the melt with the learned potential PET-MAD, and partly relaxed in r²SCAN with the channel's inner planes held. The barriers use this stack's line-up, HSE06 edges for the channel, and dielectric-dependent PBE0 edges for the vibrating glass. The channel is two mirrored halves, whose backs are capped with hydrogen and face each other across a gap.", "check_against_measurements": {"summary": "Barriers for holes were compared with 18 photoemission values from three groups, mostly of simple oxides on GaN. A change of insulator within one group's values was 0.63 eV off, against 1.03 eV for predicting no change, but among the metal oxides alone it was hardly better than predicting no change. Barriers for electrons failed the same check (1.6 eV off, no better than no change), and oxynitrides, the interface's own dipole and the other properties are unchecked.", "properties": {"barrier for holes": {"bar": "missed, with an error in a change of 0.63 eV, where 0.5 was allowed and predicting no change gives 1.03", "least_change_taken_as_resolved": "0.65 eV"}}, "failed": {"barrier for electrons": "an error in a change of 1.63 eV, against a bar of 0.50 and 1.60 for predicting no change"}}, "known_limit": "Against 12 measured cases on GaN and SiC, ten of this method's conduction edges were within about 0.8 eV, as often high as low. MgO's was about 3 eV too low, and that of an oxide of Al and Ti 1.5 eV too high. So a change in the barrier for electrons between insulators was no better than predicting none.", "caveats": ["By our own rule, a cell is partly crystallised if its cations' strongest Bragg peak is over half a perfect crystal's. Glassy ones have 0.15 to 0.4 of it, and some lie between.", "The hybrid's gaps of these glasses can miss those of real films by about 2 eV either way. Silica's is 9.9 eV against a measured 8.9 (Afanas'ev and Stesmans, 2000), and MgO's barriers on GaN are 2.3 eV for holes and 0.1 for electrons, against a measured 1.2 and 2.8 (Supardan and colleagues, 2019)."], "quench_ps": 14.7, "partly_crystallised": false, "strongest_bragg_peak_of_the_cations": 0.334, "barriers_ev": {"electrons": -0.623, "holes": 1.915}, "r2scan_gap_at_one_k_point_ev": 1.79, "largest_force_left_ev_angstrom": 0.083, "structure_from_learned_potential": {"lattice_angstrom": [[9.228, 5.328, 0.0], [-9.228, 5.328, 0.0], [0.0, 0.0, 45.476]], "sites_fractional": [["Si", 0.9987, 0.4986, 0.6032], ["Si", 0.1643, 0.8335, 0.6038], ["Si", 0.9986, 0.9984, 0.6034], ["Si", 0.165, 0.3331, 0.603], ["Si", 0.33, 0.666, 0.6023], ["Si", 0.3336, 0.1665, 0.6023], ["Si", 0.4978, 0.4988, 0.6016], ["Si", 0.6653, 0.8349, 0.6014], ["Si", 0.4994, 0.0017, 0.6026], ["Si", 0.664, 0.331, 0.6026], ["Si", 0.8325, 0.6685, 0.6031], ["Si", 0.8302, 0.1642, 0.6036], ["C", 0.1647, 0.6675, 0.5891], ["C", 0.3314, 0.9989, 0.5891], ["C", 0.1656, 0.1658, 0.5895], ["C", 0.3314, 0.4998, 0.5887], ["C", 0.4977, 0.8338, 0.5888], ["C", 0.4987, 0.3329, 0.5884], ["C", 0.6654, 0.6666, 0.5888], ["C", 0.8337, 0.9998, 0.5888], ["C", 0.6659, 0.1664, 0.5887], ["C", 0.8312, 0.4999, 0.5898], ["C", 0.9992, 0.8334, 0.5892], ["C", 0.9979, 0.3316, 0.5893], ["Si", 0.1663, 0.6671, 0.5475], ["Si", 0.3328, 0.9995, 0.5474], ["Si", 0.1662, 0.1663, 0.5476], ["Si", 0.3327, 0.4999, 0.5472], ["Si", 0.4994, 0.8336, 0.5472], ["Si", 0.4997, 0.3331, 0.5471], ["Si", 0.6667, 0.6666, 0.5472], ["Si", 0.8338, 0.0002, 0.5473], ["Si", 0.6667, 0.1667, 0.5473], ["Si", 0.833, 0.5, 0.5477], ["Si", 0.9999, 0.8333, 0.5475], ["Si", 0.9995, 0.3329, 0.5477], ["C", 0.1667, 0.5, 0.5335], ["C", 0.3333, 0.8333, 0.5335], ["C", 0.1667, 1.0, 0.5335], ["C", 0.3333, 0.3333, 0.5335], ["C", 0.5, 0.6667, 0.5335], ["C", 0.5, 0.1667, 0.5335], ["C", 0.6667, 0.5, 0.5335], ["C", 0.8333, 0.8333, 0.5335], ["C", 0.6667, 1.0, 0.5335], ["C", 0.8333, 0.3333, 0.5335], ["C", 0.0, 0.6667, 0.5335], ["C", 0.0, 0.1667, 0.5335], ["Si", 0.1667, 0.5, 0.4919], ["Si", 0.3333, 0.8333, 0.4919], ["Si", 0.1667, 1.0, 0.4919], ["Si", 0.3333, 0.3333, 0.4919], ["Si", 0.5, 0.6667, 0.4919], ["Si", 0.5, 0.1667, 0.4919], ["Si", 0.6667, 0.5, 0.4919], ["Si", 0.8333, 0.8333, 0.4919], ["Si", 0.6667, 1.0, 0.4919], ["Si", 0.8333, 0.3333, 0.4919], ["Si", 0.0, 0.6667, 0.4919], ["Si", 0.0, 0.1667, 0.4919], ["C", 0.1667, 0.6667, 0.478], ["C", 0.3333, 0.0, 0.478], ["C", 0.1667, 0.1667, 0.478], ["C", 0.3333, 0.5, 0.478], ["C", 0.5, 0.8333, 0.478], ["C", 0.5, 0.3333, 0.478], ["C", 0.6667, 0.6667, 0.478], ["C", 0.8333, 0.0, 0.478], ["C", 0.6667, 0.1667, 0.478], ["C", 0.8333, 0.5, 0.478], ["C", 0.0, 0.8333, 0.478], ["C", 0.0, 0.3333, 0.478], ["Si", 0.1667, 0.6667, 0.4365], ["Si", 0.3333, 0.0, 0.4365], ["Si", 0.1667, 0.1667, 0.4365], ["Si", 0.3333, 0.5, 0.4365], ["Si", 0.5, 0.8333, 0.4365], ["Si", 0.5, 0.3333, 0.4365], ["Si", 0.6667, 0.6667, 0.4365], ["Si", 0.8333, 0.0, 0.4365], ["Si", 0.6667, 0.1667, 0.4365], ["Si", 0.8333, 0.5, 0.4365], ["Si", 0.0, 0.8333, 0.4365], ["Si", 0.0, 0.3333, 0.4365], ["C", 1.0, 0.5, 0.4228], ["C", 0.1667, 0.8333, 0.4228], ["C", 0.0, 0.0, 0.4228], ["C", 0.1667, 0.3333, 0.4228], ["C", 0.3333, 0.6667, 0.4228], ["C", 0.3333, 0.1667, 0.4228], ["C", 0.5, 0.5, 0.4228], ["C", 0.6667, 0.8333, 0.4228], ["C", 0.5, 1.0, 0.4228], ["C", 0.6667, 0.3333, 0.4228], ["C", 0.8333, 0.6667, 0.4228], ["C", 0.8333, 0.1667, 0.4228], ["Si", 1.0, 0.5, 0.3811], ["Si", 0.1667, 0.8333, 0.3811], ["Si", 0.0, 0.0, 0.3811], ["Si", 0.1667, 0.3333, 0.3811], ["Si", 0.3333, 0.6667, 0.3811], ["Si", 0.3333, 0.1667, 0.3811], ["Si", 0.5, 0.5, 0.3811], ["Si", 0.6667, 0.8333, 0.3811], ["Si", 0.5, 1.0, 0.3811], ["Si", 0.6667, 0.3333, 0.3811], ["Si", 0.8333, 0.6667, 0.3811], ["Si", 0.8333, 0.1667, 0.3811], ["C", 0.1667, 0.6667, 0.3673], ["C", 0.3333, 0.0, 0.3673], ["C", 0.1667, 0.1667, 0.3673], ["C", 0.3333, 0.5, 0.3673], ["C", 0.5, 0.8333, 0.3673], ["C", 0.5, 0.3333, 0.3673], ["C", 0.6667, 0.6667, 0.3673], ["C", 0.8333, 0.0, 0.3673], ["C", 0.6667, 0.1667, 0.3673], ["C", 0.8333, 0.5, 0.3673], ["C", 0.0, 0.8333, 0.3673], ["C", 0.0, 0.3333, 0.3673], ["H", 0.1667, 0.6667, 0.3437], ["H", 0.3333, 0.0, 0.3437], ["H", 0.1667, 0.1667, 0.3437], ["H", 0.3333, 0.5, 0.3437], ["H", 0.5, 0.8333, 0.3437], ["H", 0.5, 0.3333, 0.3437], ["H", 0.6667, 0.6667, 0.3437], ["H", 0.8333, 0.0, 0.3437], ["H", 0.6667, 0.1667, 0.3437], ["H", 0.8333, 0.5, 0.3437], ["H", 0.0, 0.8333, 0.3437], ["H", 0.0, 0.3333, 0.3437], ["Si", 0.0018, 0.5065, 0.0], ["Si", 0.167, 0.8383, 0.9992], ["Si", 0.0022, 0.0032, 0.9997], ["Si", 0.1678, 0.337, 0.999], ["Si", 0.3322, 0.6687, 0.9995], ["Si", 0.334, 0.1696, 0.9994], ["Si", 0.5011, 0.502, 0.9994], ["Si", 0.667, 0.8371, 0.9996], ["Si", 0.5029, 0.0051, 0.9998], ["Si", 0.6672, 0.3376, 0.9999], ["Si", 0.8322, 0.6703, 0.9998], ["Si", 0.8328, 0.169, 0.9994], ["C", 0.1679, 0.6716, 0.0136], ["C", 0.3348, 0.0034, 0.0132], ["C", 0.1679, 0.1699, 0.0134], ["C", 0.3348, 0.5026, 0.0135], ["C", 0.5003, 0.8362, 0.0132], ["C", 0.5001, 0.3356, 0.0136], ["C", 0.6659, 0.6697, 0.0135], ["C", 0.8342, 0.0028, 0.0132], ["C", 0.6684, 0.1713, 0.0139], ["C", 0.8335, 0.5039, 0.0136], ["C", 0.9995, 0.8354, 0.0138], ["C", 0.0002, 0.3364, 0.0129], ["Si", 0.1669, 0.6677, 0.0551], ["Si", 0.3335, 0.0005, 0.055], ["Si", 0.167, 0.1673, 0.055], ["Si", 0.3337, 0.5003, 0.055], ["Si", 0.5, 0.8337, 0.055], ["Si", 0.4998, 0.3335, 0.0552], ["Si", 0.6664, 0.6672, 0.0552], ["Si", 0.8335, 0.0004, 0.055], ["Si", 0.6671, 0.1676, 0.0553], ["Si", 0.8334, 0.5007, 0.0552], ["Si", 0.9998, 0.8335, 0.0552], ["Si", 1.0, 0.3337, 0.0548], ["C", 0.1667, 0.5, 0.0691], ["C", 0.3333, 0.8333, 0.0691], ["C", 0.1667, 1.0, 0.0691], ["C", 0.3333, 0.3333, 0.0691], ["C", 0.5, 0.6667, 0.0691], ["C", 0.5, 0.1667, 0.0691], ["C", 0.6667, 0.5, 0.0691], ["C", 0.8333, 0.8333, 0.0691], ["C", 0.6667, 1.0, 0.0691], ["C", 0.8333, 0.3333, 0.0691], ["C", 0.0, 0.6667, 0.0691], ["C", 0.0, 0.1667, 0.0691], ["Si", 0.1667, 0.5, 0.1107], ["Si", 0.3333, 0.8333, 0.1107], ["Si", 0.1667, 1.0, 0.1107], ["Si", 0.3333, 0.3333, 0.1107], ["Si", 0.5, 0.6667, 0.1107], ["Si", 0.5, 0.1667, 0.1107], ["Si", 0.6667, 0.5, 0.1107], ["Si", 0.8333, 0.8333, 0.1107], ["Si", 0.6667, 1.0, 0.1107], ["Si", 0.8333, 0.3333, 0.1107], ["Si", 0.0, 0.6667, 0.1107], ["Si", 0.0, 0.1667, 0.1107], ["C", 0.1667, 0.6667, 0.1246], ["C", 0.3333, 0.0, 0.1246], ["C", 0.1667, 0.1667, 0.1246], ["C", 0.3333, 0.5, 0.1246], ["C", 0.5, 0.8333, 0.1246], ["C", 0.5, 0.3333, 0.1246], ["C", 0.6667, 0.6667, 0.1246], ["C", 0.8333, 0.0, 0.1246], ["C", 0.6667, 0.1667, 0.1246], ["C", 0.8333, 0.5, 0.1246], ["C", 0.0, 0.8333, 0.1246], ["C", 0.0, 0.3333, 0.1246], ["Si", 0.1667, 0.6667, 0.1661], ["Si", 0.3333, 0.0, 0.1661], ["Si", 0.1667, 0.1667, 0.1661], ["Si", 0.3333, 0.5, 0.1661], ["Si", 0.5, 0.8333, 0.1661], ["Si", 0.5, 0.3333, 0.1661], ["Si", 0.6667, 0.6667, 0.1661], ["Si", 0.8333, 0.0, 0.1661], ["Si", 0.6667, 0.1667, 0.1661], ["Si", 0.8333, 0.5, 0.1661], ["Si", 0.0, 0.8333, 0.1661], ["Si", 0.0, 0.3333, 0.1661], ["C", 1.0, 0.5, 0.1798], ["C", 0.1667, 0.8333, 0.1798], ["C", 0.0, 0.0, 0.1798], ["C", 0.1667, 0.3333, 0.1798], ["C", 0.3333, 0.6667, 0.1798], ["C", 0.3333, 0.1667, 0.1798], ["C", 0.5, 0.5, 0.1798], ["C", 0.6667, 0.8333, 0.1798], ["C", 0.5, 1.0, 0.1798], ["C", 0.6667, 0.3333, 0.1798], ["C", 0.8333, 0.6667, 0.1798], ["C", 0.8333, 0.1667, 0.1798], ["Si", 1.0, 0.5, 0.2215], ["Si", 0.1667, 0.8333, 0.2215], ["Si", 0.0, 0.0, 0.2215], ["Si", 0.1667, 0.3333, 0.2215], ["Si", 0.3333, 0.6667, 0.2215], ["Si", 0.3333, 0.1667, 0.2215], ["Si", 0.5, 0.5, 0.2215], ["Si", 0.6667, 0.8333, 0.2215], ["Si", 0.5, 1.0, 0.2215], ["Si", 0.6667, 0.3333, 0.2215], ["Si", 0.8333, 0.6667, 0.2215], ["Si", 0.8333, 0.1667, 0.2215], ["C", 0.1667, 0.6667, 0.2353], ["C", 0.3333, 0.0, 0.2353], ["C", 0.1667, 0.1667, 0.2353], ["C", 0.3333, 0.5, 0.2353], ["C", 0.5, 0.8333, 0.2353], ["C", 0.5, 0.3333, 0.2353], ["C", 0.6667, 0.6667, 0.2353], ["C", 0.8333, 0.0, 0.2353], ["C", 0.6667, 0.1667, 0.2353], ["C", 0.8333, 0.5, 0.2353], ["C", 0.0, 0.8333, 0.2353], ["C", 0.0, 0.3333, 0.2353], ["H", 0.1667, 0.6667, 0.2589], ["H", 0.3333, 0.0, 0.2589], ["H", 0.1667, 0.1667, 0.2589], ["H", 0.3333, 0.5, 0.2589], ["H", 0.5, 0.8333, 0.2589], ["H", 0.5, 0.3333, 0.2589], ["H", 0.6667, 0.6667, 0.2589], ["H", 0.8333, 0.0, 0.2589], ["H", 0.6667, 0.1667, 0.2589], ["H", 0.8333, 0.5, 0.2589], ["H", 0.0, 0.8333, 0.2589], ["H", 0.0, 0.3333, 0.2589], ["Zn", 0.1833, 0.6451, 0.7285], ["O", 0.1695, 0.6862, 0.9042], ["Zn", 0.6522, 0.3583, 0.8766], ["O", 0.8108, 0.0705, 0.846], ["Zn", 0.495, 0.6696, 0.6581], ["O", 0.5759, 0.4857, 0.8534], ["O", 0.4847, 0.4679, 0.7965], ["O", 0.056, 0.6164, 0.768], ["O", 0.498, 0.862, 0.9167], ["O", 0.8149, 0.8054, 0.8509], ["O", 0.6541, 0.6489, 0.912], ["O", 0.9988, 0.9945, 0.6402], ["Ti", 0.4556, 0.0685, 0.832], ["O", 0.321, 0.0035, 0.9149], ["O", 0.845, 0.3338, 0.7402], ["Zn", 0.1722, 0.4633, 0.8324], ["Zn", 0.1796, 0.0162, 0.664], ["Ti", 0.9868, 0.4184, 0.7658], ["O", 0.6447, 0.6724, 0.6876], ["Zn", 0.0132, 0.6866, 0.9383], ["O", 0.1696, 0.1677, 0.6894], ["O", 0.9498, 0.9832, 0.7878], ["O", 0.1665, 0.1646, 0.9162], ["O", 0.8453, 0.5254, 0.8605], ["O", 0.8318, 1.0, 0.6908], ["Ti", 0.2239, 0.7734, 0.7885], ["O", 0.8215, 0.1493, 0.6391], ["Ti", 0.4823, 0.5634, 0.8826], ["O", 0.2672, 0.6565, 0.8137], ["O", 0.667, 0.3457, 0.9636], ["O", 0.6362, 0.4591, 0.7386], ["O", 0.6104, 0.8464, 0.8041], ["Zn", 0.7412, 0.9016, 0.8767], ["Ti", 0.1615, 0.3034, 0.7148], ["O", 0.1613, 0.8484, 0.9635], ["O", 0.3519, 0.0086, 0.687], ["Zn", 0.8308, 0.1655, 0.7172], ["O", 0.8165, 0.5335, 0.6897], ["O", 0.0056, 0.5174, 0.9641], ["O", 0.6274, 0.9901, 0.7434], ["Zn", 0.6603, 0.5197, 0.7768], ["O", 0.4958, 0.4979, 0.6381], ["O", 0.3739, 0.1832, 0.8303], ["O", 0.1606, 0.8376, 0.6404], ["Zn", 0.8127, 0.9316, 0.8173], ["O", 0.4329, 0.9513, 0.8], ["O", 0.4932, 0.3145, 0.6861], ["Zn", 0.3234, 0.3377, 0.9381], ["O", 0.0143, 0.3145, 0.6927], ["O", 0.3951, 0.9214, 0.8595], ["O", 0.316, 0.4801, 0.6941], ["Zn", 0.6609, 0.9939, 0.6662], ["O", 0.172, 0.3436, 0.9633], ["Ti", 0.8381, 0.2449, 0.8361], ["O", 0.6669, 0.8422, 0.9629], ["O", 0.007, 0.002, 0.9638], ["Zn", 0.3166, 0.8172, 0.6659], ["O", 0.3283, 0.6638, 0.6386], ["Zn", 0.0911, 0.1746, 0.7795], ["Zn", 0.495, 0.6847, 0.9411], ["Ti", 0.3387, 0.8574, 0.8996], ["O", 0.0046, 0.8539, 0.9169], ["O", 0.2088, 0.3309, 0.8061], ["Zn", 0.3406, 0.4795, 0.7691], ["O", 0.8105, 0.0012, 0.9137], ["Zn", 0.961, 0.8112, 0.7798], ["Zn", 0.9911, 0.5106, 0.8867], ["Zn", 0.7252, 0.3647, 0.7139], ["O", 0.3279, 0.6631, 0.9637], ["O", 0.3601, 0.5186, 0.9142], ["O", 0.6455, 0.3201, 0.6386], ["O", 0.5004, 0.0106, 0.6389], ["Ti", 0.3813, 0.3614, 0.827], ["O", 0.1522, 0.6595, 0.6887], ["Ti", 0.6617, 0.0266, 0.935], ["Zn", 0.3329, 0.3398, 0.6641], ["Zn", 0.9861, 0.1632, 0.6626], ["O", 0.333, 0.17, 0.9629], ["O", 0.6357, 0.1536, 0.6939], ["O", 0.4635, 0.133, 0.7407], ["Zn", 0.9161, 0.9703, 0.7288], ["O", 0.0031, 0.5003, 0.6386], ["Zn", 0.6601, 0.5042, 0.6628], ["Ti", 0.5103, 0.1724, 0.6661], ["O", 0.6606, 0.8361, 0.6375], ["Ti", 0.7715, 0.6237, 0.8419], ["O", 0.1666, 0.3329, 0.6391], ["O", 0.9143, 0.8013, 0.7379], ["Ti", 0.5249, 0.8544, 0.7702], ["O", 0.5098, 0.5012, 0.9629], ["O", 0.9971, 0.1681, 0.7406], ["O", 0.0059, 0.3707, 0.9149], ["Zn", 0.8126, 0.8361, 0.6638], ["O", 0.3411, 0.1678, 0.6387], ["O", 0.4814, 0.6765, 0.7538], ["Zn", 0.4949, 0.1736, 0.9374], ["O", 0.3359, 0.8275, 0.7494], ["O", 0.2823, 0.2995, 0.7466], ["Ti", 0.6757, 0.5119, 0.934], ["Ti", 0.1529, 0.0038, 0.9342], ["O", 0.9106, 0.301, 0.7987], ["O", 0.8331, 0.6764, 0.6394], ["Zn", 0.0012, 0.1908, 0.9171], ["Zn", 0.8426, 0.3457, 0.9407], ["O", 0.9966, 0.3832, 0.8545], ["Zn", 0.4528, 0.7837, 0.8342], ["O", 0.4857, 0.8367, 0.6899], ["O", 0.821, 0.163, 0.9631], ["O", 0.5204, 0.0203, 0.964], ["Zn", 0.4823, 0.6705, 0.7119], ["O", 0.533, 0.7391, 0.8678], ["O", 0.3262, 0.4517, 0.8559], ["O", 0.8217, 0.6685, 0.9635], ["O", 0.6671, 0.1714, 0.9149], ["O", 0.5374, 0.3538, 0.9112], ["Zn", 0.1419, 0.4861, 0.6669], ["Zn", 0.9839, 0.6359, 0.6647], ["Zn", 0.7663, 0.6445, 0.7177], ["Zn", 0.1721, 0.5083, 0.9391], ["O", 0.1599, 0.4606, 0.7469], ["O", 0.6434, 0.2153, 0.8437], ["O", 0.8362, 0.5148, 0.9184], ["Zn", 0.4406, 0.2946, 0.7298], ["Ti", 0.4654, 0.9976, 0.7213], ["O", 0.8085, 0.637, 0.8023], ["Zn", 0.8357, 0.8492, 0.9382], ["O", 0.1344, 0.8542, 0.8022]]}, "structure_after_r2scan": {"lattice_angstrom": [[9.228, 5.328, 0.0], [-9.228, 5.328, 0.0], [0.0, 0.0, 45.476]], "sites_fractional": [["Si", 0.9999, 0.4958, 0.6031], ["Si", 0.1651, 0.831, 0.6036], ["Si", 0.9994, 0.9963, 0.6032], ["Si", 0.1663, 0.3309, 0.6028], ["Si", 0.3313, 0.6643, 0.6022], ["Si", 0.3351, 0.1644, 0.6022], ["Si", 0.4994, 0.497, 0.6016], ["Si", 0.6659, 0.8321, 0.6017], ["Si", 0.5007, 0.9994, 0.6024], ["Si", 0.6654, 0.3288, 0.6025], ["Si", 0.8337, 0.6664, 0.603], ["Si", 0.8313, 0.1619, 0.6037], ["C", 0.1654, 0.6653, 0.5892], ["C", 0.3324, 0.9969, 0.5892], ["C", 0.1668, 0.1639, 0.5896], ["C", 0.3327, 0.498, 0.5888], ["C", 0.499, 0.832, 0.5889], ["C", 0.5, 0.3312, 0.5885], ["C", 0.6664, 0.6649, 0.5889], ["C", 0.834, 0.9975, 0.589], ["C", 0.6672, 0.1645, 0.5888], ["C", 0.8326, 0.498, 0.5898], ["C", 0.0002, 0.8316, 0.5892], ["C", 0.9988, 0.3292, 0.5894], ["Si", 0.1664, 0.6667, 0.5475], ["Si", 0.3329, 0.9991, 0.5474], ["Si", 0.1664, 0.166, 0.5476], ["Si", 0.3329, 0.4996, 0.5473], ["Si", 0.4997, 0.8333, 0.5473], ["Si", 0.4999, 0.3328, 0.5471], ["Si", 0.6668, 0.6664, 0.5472], ["Si", 0.8337, 0.9998, 0.5474], ["Si", 0.667, 0.1664, 0.5474], ["Si", 0.8331, 0.4996, 0.5477], ["Si", 0.0001, 0.833, 0.5475], ["Si", 0.9995, 0.3323, 0.5477], ["C", 0.1667, 0.5, 0.5335], ["C", 0.3333, 0.8333, 0.5335], ["C", 0.1667, 1.0, 0.5335], ["C", 0.3333, 0.3333, 0.5335], ["C", 0.5, 0.6667, 0.5335], ["C", 0.5, 0.1667, 0.5335], ["C", 0.6667, 0.5, 0.5335], ["C", 0.8333, 0.8333, 0.5335], ["C", 0.6667, 1.0, 0.5335], ["C", 0.8333, 0.3333, 0.5335], ["C", 0.0, 0.6667, 0.5335], ["C", 0.0, 0.1667, 0.5335], ["Si", 0.1667, 0.5, 0.4919], ["Si", 0.3333, 0.8333, 0.4919], ["Si", 0.1667, 1.0, 0.4919], ["Si", 0.3333, 0.3333, 0.4919], ["Si", 0.5, 0.6667, 0.4919], ["Si", 0.5, 0.1667, 0.4919], ["Si", 0.6667, 0.5, 0.4919], ["Si", 0.8333, 0.8333, 0.4919], ["Si", 0.6667, 1.0, 0.4919], ["Si", 0.8333, 0.3333, 0.4919], ["Si", 0.0, 0.6667, 0.4919], ["Si", 0.0, 0.1667, 0.4919], ["C", 0.1667, 0.6667, 0.478], ["C", 0.3333, 0.0, 0.478], ["C", 0.1667, 0.1667, 0.478], ["C", 0.3333, 0.5, 0.478], ["C", 0.5, 0.8333, 0.478], ["C", 0.5, 0.3333, 0.478], ["C", 0.6667, 0.6667, 0.478], ["C", 0.8333, 0.0, 0.478], ["C", 0.6667, 0.1667, 0.478], ["C", 0.8333, 0.5, 0.478], ["C", 0.0, 0.8333, 0.478], ["C", 0.0, 0.3333, 0.478], ["Si", 0.1667, 0.6667, 0.4365], ["Si", 0.3333, 0.0, 0.4365], ["Si", 0.1667, 0.1667, 0.4365], ["Si", 0.3333, 0.5, 0.4365], ["Si", 0.5, 0.8333, 0.4365], ["Si", 0.5, 0.3333, 0.4365], ["Si", 0.6667, 0.6667, 0.4365], ["Si", 0.8333, 0.0, 0.4365], ["Si", 0.6667, 0.1667, 0.4365], ["Si", 0.8333, 0.5, 0.4365], ["Si", 0.0, 0.8333, 0.4365], ["Si", 0.0, 0.3333, 0.4365], ["C", 1.0, 0.5, 0.4228], ["C", 0.1667, 0.8333, 0.4228], ["C", 0.0, 0.0, 0.4228], ["C", 0.1667, 0.3333, 0.4228], ["C", 0.3333, 0.6667, 0.4228], ["C", 0.3333, 0.1667, 0.4228], ["C", 0.5, 0.5, 0.4228], ["C", 0.6667, 0.8333, 0.4228], ["C", 0.5, 1.0, 0.4228], ["C", 0.6667, 0.3333, 0.4228], ["C", 0.8333, 0.6667, 0.4228], ["C", 0.8333, 0.1667, 0.4228], ["Si", 1.0, 0.5, 0.3811], ["Si", 0.1667, 0.8333, 0.3811], ["Si", 0.0, 0.0, 0.3811], ["Si", 0.1667, 0.3333, 0.3811], ["Si", 0.3333, 0.6667, 0.3811], ["Si", 0.3333, 0.1667, 0.3811], ["Si", 0.5, 0.5, 0.3811], ["Si", 0.6667, 0.8333, 0.3811], ["Si", 0.5, 1.0, 0.3811], ["Si", 0.6667, 0.3333, 0.3811], ["Si", 0.8333, 0.6667, 0.3811], ["Si", 0.8333, 0.1667, 0.3811], ["C", 0.1667, 0.6667, 0.3673], ["C", 0.3333, 0.0, 0.3673], ["C", 0.1667, 0.1667, 0.3673], ["C", 0.3333, 0.5, 0.3673], ["C", 0.5, 0.8333, 0.3673], ["C", 0.5, 0.3333, 0.3673], ["C", 0.6667, 0.6667, 0.3673], ["C", 0.8333, 0.0, 0.3673], ["C", 0.6667, 0.1667, 0.3673], ["C", 0.8333, 0.5, 0.3673], ["C", 0.0, 0.8333, 0.3673], ["C", 0.0, 0.3333, 0.3673], ["H", 0.1667, 0.6667, 0.3437], ["H", 0.3333, 0.0, 0.3437], ["H", 0.1667, 0.1667, 0.3437], ["H", 0.3333, 0.5, 0.3437], ["H", 0.5, 0.8333, 0.3437], ["H", 0.5, 0.3333, 0.3437], ["H", 0.6667, 0.6667, 0.3437], ["H", 0.8333, 0.0, 0.3437], ["H", 0.6667, 0.1667, 0.3437], ["H", 0.8333, 0.5, 0.3437], ["H", 0.0, 0.8333, 0.3437], ["H", 0.0, 0.3333, 0.3437], ["Si", 0.0019, 0.5058, 0.0004], ["Si", 0.166, 0.8362, 0.9993], ["Si", 0.0013, 0.0016, 0.9999], ["Si", 0.1672, 0.3349, 0.9993], ["Si", 0.3318, 0.6673, 0.9996], ["Si", 0.3327, 0.1677, 0.9998], ["Si", 0.5003, 0.5008, 0.0004], ["Si", 0.6656, 0.8358, 0.9998], ["Si", 0.5024, 0.0036, 0.9998], ["Si", 0.6659, 0.3355, 0.0006], ["Si", 0.8317, 0.6689, 0.0007], ["Si", 0.8318, 0.1673, 0.9995], ["C", 0.1678, 0.6705, 0.0137], ["C", 0.3343, 0.0017, 0.013], ["C", 0.1669, 0.1683, 0.0135], ["C", 0.3336, 0.5013, 0.0136], ["C", 0.4993, 0.835, 0.0132], ["C", 0.4989, 0.3339, 0.0139], ["C", 0.6655, 0.6691, 0.0138], ["C", 0.8336, 0.0016, 0.0131], ["C", 0.6676, 0.1694, 0.014], ["C", 0.8332, 0.5023, 0.0138], ["C", 0.9993, 0.8345, 0.0139], ["C", 0.9995, 0.3351, 0.0127], ["Si", 0.167, 0.6676, 0.0552], ["Si", 0.3335, 0.0001, 0.055], ["Si", 0.1668, 0.167, 0.0551], ["Si", 0.3334, 0.5, 0.0551], ["Si", 0.4997, 0.8334, 0.055], ["Si", 0.4994, 0.3331, 0.0554], ["Si", 0.6663, 0.6672, 0.0553], ["Si", 0.8333, 0.0002, 0.055], ["Si", 0.6669, 0.1672, 0.0553], ["Si", 0.8334, 0.5003, 0.0554], ["Si", 0.9999, 0.8333, 0.0553], ["Si", 0.9997, 0.3333, 0.0549], ["C", 0.1667, 0.5, 0.0691], ["C", 0.3333, 0.8333, 0.0691], ["C", 0.1667, 1.0, 0.0691], ["C", 0.3333, 0.3333, 0.0691], ["C", 0.5, 0.6667, 0.0691], ["C", 0.5, 0.1667, 0.0691], ["C", 0.6667, 0.5, 0.0691], ["C", 0.8333, 0.8333, 0.0691], ["C", 0.6667, 1.0, 0.0691], ["C", 0.8333, 0.3333, 0.0691], ["C", 0.0, 0.6667, 0.0691], ["C", 0.0, 0.1667, 0.0691], ["Si", 0.1667, 0.5, 0.1107], ["Si", 0.3333, 0.8333, 0.1107], ["Si", 0.1667, 1.0, 0.1107], ["Si", 0.3333, 0.3333, 0.1107], ["Si", 0.5, 0.6667, 0.1107], ["Si", 0.5, 0.1667, 0.1107], ["Si", 0.6667, 0.5, 0.1107], ["Si", 0.8333, 0.8333, 0.1107], ["Si", 0.6667, 1.0, 0.1107], ["Si", 0.8333, 0.3333, 0.1107], ["Si", 0.0, 0.6667, 0.1107], ["Si", 0.0, 0.1667, 0.1107], ["C", 0.1667, 0.6667, 0.1246], ["C", 0.3333, 0.0, 0.1246], ["C", 0.1667, 0.1667, 0.1246], ["C", 0.3333, 0.5, 0.1246], ["C", 0.5, 0.8333, 0.1246], ["C", 0.5, 0.3333, 0.1246], ["C", 0.6667, 0.6667, 0.1246], ["C", 0.8333, 0.0, 0.1246], ["C", 0.6667, 0.1667, 0.1246], ["C", 0.8333, 0.5, 0.1246], ["C", 0.0, 0.8333, 0.1246], ["C", 0.0, 0.3333, 0.1246], ["Si", 0.1667, 0.6667, 0.1661], ["Si", 0.3333, 0.0, 0.1661], ["Si", 0.1667, 0.1667, 0.1661], ["Si", 0.3333, 0.5, 0.1661], ["Si", 0.5, 0.8333, 0.1661], ["Si", 0.5, 0.3333, 0.1661], ["Si", 0.6667, 0.6667, 0.1661], ["Si", 0.8333, 0.0, 0.1661], ["Si", 0.6667, 0.1667, 0.1661], ["Si", 0.8333, 0.5, 0.1661], ["Si", 0.0, 0.8333, 0.1661], ["Si", 0.0, 0.3333, 0.1661], ["C", 1.0, 0.5, 0.1798], ["C", 0.1667, 0.8333, 0.1798], ["C", 0.0, 0.0, 0.1798], ["C", 0.1667, 0.3333, 0.1798], ["C", 0.3333, 0.6667, 0.1798], ["C", 0.3333, 0.1667, 0.1798], ["C", 0.5, 0.5, 0.1798], ["C", 0.6667, 0.8333, 0.1798], ["C", 0.5, 1.0, 0.1798], ["C", 0.6667, 0.3333, 0.1798], ["C", 0.8333, 0.6667, 0.1798], ["C", 0.8333, 0.1667, 0.1798], ["Si", 1.0, 0.5, 0.2215], ["Si", 0.1667, 0.8333, 0.2215], ["Si", 0.0, 0.0, 0.2215], ["Si", 0.1667, 0.3333, 0.2215], ["Si", 0.3333, 0.6667, 0.2215], ["Si", 0.3333, 0.1667, 0.2215], ["Si", 0.5, 0.5, 0.2215], ["Si", 0.6667, 0.8333, 0.2215], ["Si", 0.5, 1.0, 0.2215], ["Si", 0.6667, 0.3333, 0.2215], ["Si", 0.8333, 0.6667, 0.2215], ["Si", 0.8333, 0.1667, 0.2215], ["C", 0.1667, 0.6667, 0.2353], ["C", 0.3333, 0.0, 0.2353], ["C", 0.1667, 0.1667, 0.2353], ["C", 0.3333, 0.5, 0.2353], ["C", 0.5, 0.8333, 0.2353], ["C", 0.5, 0.3333, 0.2353], ["C", 0.6667, 0.6667, 0.2353], ["C", 0.8333, 0.0, 0.2353], ["C", 0.6667, 0.1667, 0.2353], ["C", 0.8333, 0.5, 0.2353], ["C", 0.0, 0.8333, 0.2353], ["C", 0.0, 0.3333, 0.2353], ["H", 0.1667, 0.6667, 0.2589], ["H", 0.3333, 0.0, 0.2589], ["H", 0.1667, 0.1667, 0.2589], ["H", 0.3333, 0.5, 0.2589], ["H", 0.5, 0.8333, 0.2589], ["H", 0.5, 0.3333, 0.2589], ["H", 0.6667, 0.6667, 0.2589], ["H", 0.8333, 0.0, 0.2589], ["H", 0.6667, 0.1667, 0.2589], ["H", 0.8333, 0.5, 0.2589], ["H", 0.0, 0.8333, 0.2589], ["H", 0.0, 0.3333, 0.2589], ["Zn", 0.2009, 0.6324, 0.7268], ["O", 0.1722, 0.6816, 0.9028], ["Zn", 0.6909, 0.3554, 0.8893], ["O", 0.834, 0.0514, 0.8479], ["Zn", 0.4929, 0.6608, 0.6584], ["O", 0.5847, 0.4739, 0.8542], ["O", 0.5106, 0.45, 0.7964], ["O", 0.0588, 0.5906, 0.7704], ["O", 0.4989, 0.8626, 0.9163], ["O", 0.8203, 0.7788, 0.8532], ["O", 0.6576, 0.6526, 0.914], ["O", 0.9999, 0.9913, 0.6401], ["Ti", 0.4714, 0.0538, 0.8293], ["O", 0.3199, 0.9981, 0.9145], ["O", 0.8519, 0.3126, 0.7408], ["Zn", 0.1873, 0.4448, 0.8315], ["Zn", 0.1829, 0.0104, 0.6629], ["Ti", 0.0015, 0.3994, 0.765], ["O", 0.6533, 0.6654, 0.6883], ["Zn", 0.0127, 0.6807, 0.9373], ["O", 0.179, 0.1603, 0.6889], ["O", 0.9532, 0.9658, 0.7902], ["O", 0.164, 0.1567, 0.9164], ["O", 0.848, 0.4949, 0.8633], ["O", 0.8404, 0.9921, 0.6919], ["Ti", 0.2288, 0.7523, 0.7886], ["O", 0.8237, 0.1458, 0.6395], ["Ti", 0.4844, 0.5456, 0.8832], ["O", 0.2765, 0.6417, 0.8146], ["O", 0.664, 0.3402, 0.9643], ["O", 0.6618, 0.4438, 0.7388], ["O", 0.6158, 0.8305, 0.8052], ["Zn", 0.7495, 0.8797, 0.8787], ["Ti", 0.1764, 0.2948, 0.7148], ["O", 0.1588, 0.8438, 0.9634], ["O", 0.3594, 0.0006, 0.6872], ["Zn", 0.8445, 0.1516, 0.7176], ["O", 0.8266, 0.5289, 0.6887], ["O", 0.0075, 0.5171, 0.9642], ["O", 0.6329, 0.9756, 0.7437], ["Zn", 0.6885, 0.5009, 0.7771], ["O", 0.5001, 0.495, 0.6382], ["O", 0.3937, 0.1723, 0.8301], ["O", 0.1618, 0.8329, 0.6405], ["Zn", 0.8122, 0.8984, 0.8193], ["O", 0.4355, 0.9273, 0.7985], ["O", 0.5008, 0.3097, 0.6857], ["Zn", 0.3222, 0.331, 0.9379], ["O", 0.0232, 0.3057, 0.6932], ["O", 0.4073, 0.9126, 0.8588], ["O", 0.3232, 0.4798, 0.6919], ["Zn", 0.6644, 0.9892, 0.6657], ["O", 0.1712, 0.3386, 0.9634], ["Ti", 0.8566, 0.2167, 0.8339], ["O", 0.6642, 0.8414, 0.963], ["O", 0.0055, 0.9989, 0.964], ["Zn", 0.3208, 0.8117, 0.6656], ["O", 0.3303, 0.6621, 0.6385], ["Zn", 0.0731, 0.1637, 0.7845], ["Zn", 0.4931, 0.6852, 0.9403], ["Ti", 0.3401, 0.8552, 0.8983], ["O", 0.0012, 0.8467, 0.9172], ["O", 0.2342, 0.326, 0.8042], ["Zn", 0.362, 0.4664, 0.7702], ["O", 0.8066, 0.997, 0.9142], ["Zn", 0.9715, 0.7998, 0.7812], ["Zn", 0.0144, 0.498, 0.8841], ["Zn", 0.7559, 0.3603, 0.7117], ["O", 0.3279, 0.6613, 0.9637], ["O", 0.3605, 0.512, 0.9142], ["O", 0.6491, 0.3163, 0.6387], ["O", 0.503, 0.0064, 0.6388], ["Ti", 0.4065, 0.3509, 0.8273], ["O", 0.1567, 0.6529, 0.6884], ["Ti", 0.6606, 0.0267, 0.9344], ["Zn", 0.3384, 0.3346, 0.6633], ["Zn", 0.9905, 0.159, 0.6621], ["O", 0.3299, 0.1656, 0.9632], ["O", 0.6411, 0.1468, 0.6939], ["O", 0.4637, 0.1136, 0.7418], ["Zn", 0.9283, 0.959, 0.7294], ["O", 0.0049, 0.4942, 0.6386], ["Zn", 0.666, 0.4989, 0.6623], ["Ti", 0.515, 0.1665, 0.6659], ["O", 0.661, 0.8301, 0.638], ["Ti", 0.7793, 0.5987, 0.8437], ["O", 0.1691, 0.3284, 0.639], ["O", 0.9155, 0.7864, 0.74], ["Ti", 0.532, 0.8404, 0.7706], ["O", 0.5095, 0.4999, 0.9639], ["O", 0.0184, 0.1578, 0.7416], ["O", 0.0055, 0.3652, 0.9155], ["Zn", 0.8147, 0.8296, 0.6635], ["O", 0.3449, 0.1641, 0.6387], ["O", 0.4905, 0.6629, 0.7544], ["Zn", 0.4905, 0.1692, 0.9389], ["O", 0.3397, 0.8073, 0.7492], ["O", 0.3159, 0.3138, 0.7421], ["Ti", 0.6693, 0.5139, 0.9368], ["Ti", 0.1508, 0.9964, 0.9344], ["O", 0.9435, 0.2656, 0.7966], ["O", 0.8354, 0.6732, 0.6394], ["Zn", 1.0, 0.1837, 0.9188], ["Zn", 0.8466, 0.3471, 0.9426], ["O", 0.0083, 0.3665, 0.8525], ["Zn", 0.4598, 0.7672, 0.8352], ["O", 0.4917, 0.8286, 0.6902], ["O", 0.8189, 0.1613, 0.9628], ["O", 0.5216, 0.019, 0.9637], ["Zn", 0.4922, 0.6612, 0.7122], ["O", 0.5402, 0.724, 0.8688], ["O", 0.3353, 0.4326, 0.8561], ["O", 0.8204, 0.6662, 0.9643], ["O", 0.6647, 0.1758, 0.9134], ["O", 0.5299, 0.357, 0.9134], ["Zn", 0.1447, 0.4785, 0.6665], ["Zn", 0.9924, 0.6361, 0.6634], ["Zn", 0.7734, 0.6328, 0.7176], ["Zn", 0.1728, 0.5029, 0.9401], ["O", 0.1716, 0.4508, 0.7455], ["O", 0.6638, 0.1806, 0.8345], ["O", 0.8262, 0.5064, 0.9205], ["Zn", 0.4657, 0.2858, 0.7291], ["Ti", 0.4728, 0.9863, 0.721], ["O", 0.8251, 0.6189, 0.8045], ["Zn", 0.8339, 0.8455, 0.9398], ["O", 0.1435, 0.837, 0.8027]]}, "definitions": "The barrier for holes is the channel's valence edge less the insulator's, and that for electrons is the insulator's conduction edge less the channel's. By our own rule, the glass's valence edge passes over one filled level for every 20 anions, which in oxides usually puts it 0.2 to 0.7 eV under the highest, and with nitrogen can put it further. Its conduction edge passes over up to as many empty levels that are spread over fewer than ten atoms.", "run_times": ["r²SCAN and HSE06 on the channel's crystal (8 atoms): 8 s on 16 vCPUs (Intel Xeon).", "melt, quench and vibrations of the glass with PET-MAD, 6 runs (124 atoms): 2,600 to 3,142 s each on 4 vCPUs (AMD EPYC).", "r²SCAN relaxation of the glass in the DFT code, 6 runs (124 atoms): 195 to 1,601 s each on 16 vCPUs (AMD EPYC, Intel Xeon).", "levels of the glass in the DFT code, once with HSE06 and twice with dielectric-dependent PBE0, 6 runs (124 atoms): 443 to 730 s each on 16 vCPUs (AMD EPYC, Intel Xeon).", "melt and quench of the insulator on the channel with PET-MAD, 10 runs (295 atoms): 630 to 1,746 s each on 16 vCPUs (AMD EPYC, Intel Xeon).", "r²SCAN relaxation of the stack in the DFT code, 10 runs (391 atoms): 179 to 427 s each on 16 vCPUs (AMD EPYC, Intel Xeon)."]}